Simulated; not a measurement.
{"formula": "C6H8NNaO5", "space_group": "Ima2", "property": "phonon spectrum", "method": {"name": "harmonic phonons by finite displacements in r²SCAN+rVV10", "program": "Our DFT code for the forces and phonopy 4.13 for the interpolation, with our own scripts for the force constants and sums", "known_error": "In our tests of r²SCAN, 11 of 136 crystals with a measured structure had an imaginary mode, and in 7 crystals whose lowest mode was at 20i to 73i cm⁻¹, VASP's lay within 9 cm⁻¹ of it."}, "notes": ["The force constants are from frozen waves at 5 distinct wavevectors, on a superlattice that is at least 12 Å across.", "The LO–TO splitting is from Born charges and ε∞ found by perturbation theory in our DFT code with r²SCAN.", "The optical frequencies at Γ are without the shift of the longitudinal modes.", "The zone's boundary is listed only where a wave doubles the cell.", "The dispersion's lines are in the reciprocal axes of the conventional cell, and run from Γ up to the wave that doubles the primitive cell. A point with * is interpolated, which is least sure for the lowest branches, and can make a real mode imaginary. At ζ = 0 the longitudinal modes have their shift for that direction. Only the lowest and the highest modes are listed, and … stands for the rest.", "A negative frequency is an imaginary one.", "Wavevectors q are in the reciprocal axes of the conventional cell. After ≡ comes the shortest equivalent one.", "The remaining notes are on the crystal's structure and ground state.", "The gap in r²SCAN+rVV10 is typically 20 to 30% too narrow, by our tests."], "caution": "Some of these results are doubtful; see the notes after them.", "values": {"has_imaginary_modes": true, "most_imaginary_frequency_cm-1": -52, "most_imaginary_at": "q = (0, 0, 1) ≡ (0, 1, 0)", "highest_frequency_cm-1": 3580, "optical_frequencies_at_gamma_cm-1": [-50, 45, 61, 65, 73, 84, 88, 94, 103, 105, 106, 110, 111, 129, 134, 160, 160, 165, 184, 190, 196, 197, 200, 212, 222, 240, 264, 275, 276, 284, 292, 295, 310, 324, 362, 401, 403, 414, 415, 469, 471, 498, 507, 562, 563, 588, 604, 629, 638, 639, 654, 657, 659, 675, 678, 709, 714, 717, 745, 755, 768, 769, 777, 785, 793, 794, 827, 835, 858, 868, 873, 875, 882, 971, 973, 978, 982, 1011, 1012, 1117, 1118, 1137, 1140, 1194, 1198, 1305, 1308, 1309, 1328, 1357, 1361, 1370, 1385, 1457, 1459, 1488, 1492, 1511, 1527, 1581, 1582, 1627, 1632, 1632, 1660, 1716, 1749, 3155, 3155, 3169, 3169, 3190, 3190, 3210, 3211, 3408, 3419, 3423, 3424, 3427, 3433, 3493, 3525], "highest_longitudinal_frequency_at_gamma_cm-1": 3580, "frequencies_at_zone_boundary_cm-1": {"q = (0, 0, 1) ≡ (0, 1, 0)": [-52, 24, 34, 39, 44, 46, 76, 84, 85, 86, 89, 103, 105, 105, 107, 128, 129, 134, 140, 150, 165, 182, 187, 198, 206, 207, 219, 222, 245, 256, 276, 280, 282, 288, 293, 316, 323, 355, 402, 406, 415, 415, 468, 471, 496, 509, 563, 563, 588, 605, 630, 637, 640, 653, 658, 660, 676, 679, 708, 715, 718, 753, 766, 767, 770, 778, 787, 792, 793, 828, 839, 859, 869, 870, 875, 884, 971, 973, 978, 982, 1012, 1012, 1117, 1118, 1138, 1144, 1195, 1201, 1306, 1308, 1308, 1357, 1361, 1369, 1385, 1394, 1456, 1462, 1488, 1491, 1525, 1528, 1581, 1582, 1632, 1632, 1641, 1660, 1716, 1749, 3155, 3155, 3169, 3169, 3190, 3190, 3210, 3211, 3408, 3419, 3423, 3424, 3427, 3433, 3501, 3571], "q = (0, 1/2, 1/2)": [21, 37, 42, 51, 58, 66, 82, 84, 89, 96, 98, 105, 108, 111, 122, 124, 129, 131, 152, 158, 162, 168, 178, 184, 198, 200, 237, 242, 243, 249, 276, 284, 288, 291, 308, 313, 321, 327, 402, 403, 417, 418, 470, 471, 488, 492, 562, 562, 599, 599, 641, 642, 646, 646, 652, 657, 685, 688, 710, 712, 726, 737, 758, 760, 769, 777, 801, 816, 816, 820, 844, 847, 861, 863, 870, 873, 969, 970, 979, 983, 1014, 1014, 1124, 1125, 1133, 1135, 1189, 1192, 1299, 1300, 1305, 1342, 1358, 1361, 1369, 1381, 1461, 1466, 1492, 1497, 1520, 1524, 1582, 1585, 1622, 1626, 1646, 1646, 1733, 1734, 3155, 3155, 3169, 3169, 3190, 3190, 3210, 3211, 3414, 3414, 3423, 3423, 3439, 3440, 3504, 3517], "q = (1/2, 1/2, 0)": [37, 40, 52, 52, 58, 61, 63, 74, 80, 84, 99, 102, 105, 107, 110, 135, 136, 138, 151, 158, 161, 171, 174, 180, 200, 200, 211, 237, 245, 261, 273, 280, 285, 298, 303, 316, 333, 340, 401, 404, 415, 415, 469, 471, 504, 504, 563, 563, 593, 614, 630, 637, 639, 653, 656, 669, 671, 672, 708, 715, 717, 740, 756, 769, 774, 775, 788, 790, 792, 826, 836, 858, 871, 874, 875, 883, 972, 972, 979, 979, 1012, 1012, 1118, 1118, 1139, 1141, 1197, 1197, 1308, 1308, 1321, 1332, 1359, 1359, 1374, 1376, 1456, 1459, 1489, 1490, 1515, 1521, 1581, 1582, 1627, 1631, 1633, 1670, 1714, 1745, 3155, 3155, 3169, 3169, 3190, 3190, 3211, 3211, 3412, 3419, 3421, 3423, 3433, 3447, 3485, 3536], "q = (1/2, 0, 1/2)": [48, 48, 64, 64, 72, 72, 81, 81, 89, 89, 98, 98, 111, 111, 115, 115, 131, 131, 148, 148, 173, 173, 188, 188, 205, 205, 232, 232, 240, 240, 273, 273, 290, 290, 311, 311, 328, 328, 402, 402, 418, 418, 470, 470, 490, 490, 562, 562, 607, 607, 642, 642, 646, 646, 660, 660, 679, 679, 709, 709, 725, 725, 761, 761, 774, 774, 809, 809, 817, 817, 845, 845, 862, 862, 871, 871, 970, 970, 981, 981, 1014, 1014, 1125, 1125, 1134, 1134, 1191, 1191, 1300, 1300, 1321, 1321, 1359, 1359, 1374, 1374, 1461, 1461, 1494, 1494, 1520, 1520, 1582, 1582, 1623, 1623, 1650, 1650, 1730, 1730, 3155, 3155, 3169, 3169, 3190, 3190, 3211, 3211, 3420, 3420, 3428, 3428, 3430, 3430, 3507, 3507]}, "dispersion_cm-1": {"(ζ, 0, 0)": {"ζ = 0": [-50, 0, 0, 0, 45, 61, 68, 73, 84, 88, 94, 103, 105, 108, 110, 111, 129, "…", 3424, 3433, 3444, 3493, 3525], "ζ = 1/2*": [32, 44, 45, 52, 52, 61, 71, 76, 82, 84, 99, 102, 107, 107, 113, "…", 3423, 3433, 3447, 3486, 3534], "ζ = 1": [-52, 24, 34, 39, 44, 46, 76, 84, 85, 86, 89, 103, 105, 105, 107, "…", 3424, 3427, 3433, 3501, 3571]}, "(0, ζ, 0)": {"ζ = 0": [-50, 0, 0, 0, 46, 61, 65, 73, 84, 88, 94, 103, 105, 106, 111, 111, 129, "…", 3424, 3427, 3433, 3493, 3580], "ζ = 1/2*": [-51, 13, 23, 43, 51, 54, 60, 82, 84, 84, 92, 93, 104, 107, 107, "…", 3424, 3427, 3433, 3497, 3576], "ζ = 1": [-52, 24, 34, 39, 44, 46, 76, 84, 85, 86, 89, 103, 105, 105, 107, "…", 3424, 3427, 3433, 3501, 3571]}, "(0, 0, ζ)": {"ζ = 0": [-50, 0, 0, 0, 45, 64, 65, 73, 84, 88, 94, 103, 105, 106, 110, 111, 129, "…", 3424, 3427, 3453, 3496, 3525], "ζ = 1/2*": [20, 38, 47, 49, 64, 66, 77, 82, 87, 97, 101, 102, 104, 111, 122, "…", 3423, 3439, 3440, 3504, 3516], "ζ = 1": [-52, 24, 34, 39, 44, 46, 76, 84, 85, 86, 89, 103, 105, 105, 107, "…", 3424, 3427, 3433, 3501, 3571]}}, "density_of_states": {"bin_width_cm-1": 200, "percent_of_modes": [19, 10, 9, 15, 10, 6, 6, 6, 5, 0, 0, 0, 0, 0, 0, 5, 2, 6], "percent_imaginary": 0.3}, "mean_frequency_cm-1": null, "zero_point_energy_meV_per_atom": null, "vibrational_entropy_J_per_K_mol_atoms": null, "isochoric_heat_capacity_J_per_K_mol_atoms": null}, "structure": {"cell": {"a": 6.689, "b": 19.485, "c": 6.42}, "sites": [["Na", "4b", 0.25, 0.2315, 0.0013], ["C", "4b", 0.25, 0.0059, 0.4549], ["C", "4b", 0.25, 0.0282, 0.6621], ["C", "4b", 0.25, 0.5188, 0.3272], ["C", "4b", 0.25, 0.5632, 0.9137], ["C", "4b", 0.25, 0.5879, 0.2858], ["C", "4b", 0.25, 0.6123, 0.0773], ["O", "4b", 0.25, 0.1179, 0.8919], ["O", "4b", 0.25, 0.1412, 0.5608], ["O", "4b", 0.25, 0.6777, 0.0378], ["O", "8c", 0.0035, 0.2362, 0.2553], ["N", "4b", 0.25, 0.0994, 0.7068], ["H", "4b", 0.25, 0.0438, 0.3315], ["H", "4b", 0.25, 0.4995, 0.4851], ["H", "4b", 0.25, 0.5821, 0.7548], ["H", "4b", 0.25, 0.6254, 0.4107], ["H", "8c", 0.0831, 0.708, 0.8434], ["H", "8c", 0.0866, 0.7303, 0.1911]], "relaxed_in": "r²SCAN+rVV10", "starting_structure": "a measured one from the Crystallography Open Database"}, "ground_state": {"method": "r²SCAN+rVV10", "program": "our DFT code", "energy_above_hull_meV_per_atom": 293, "magnetic_order": "none"}, "notes_on_the_results": {"notes": ["There are imaginary modes at 2 of the 5 wavevectors that were calculated. The lowest calculated mode is 52i cm⁻¹ at the zone-boundary point q = (0, 0, 1) ≡ (0, 1, 0). It has 68% of its kinetic energy on C, 20% on H and 11% on O, and moves the atoms mostly along a. H moves furthest. So the crystal would distort at 0 K, unless zero-point motion prevents it. Heat can make such a structure stable, which harmonic phonons can't show.", "The sums over the modes don't count as values, since they need every mode to be real. With every imaginary mode, which is 0.3% of all, taken as a real one of the same size, the sums over the zone give a mean frequency of 1036 cm⁻¹, a zero-point energy of 192.7 meV per atom, and at 298 K an entropy of 12.5 and a heat capacity of 11.0 J/(K·mol of atoms). The lowest gap in the spectrum runs from 362 to 401 cm⁻¹."]}, "run_times": {"this_property": ["Our DFT code, r²SCAN+rVV10 single point, 322 runs: from 14 s (42 atoms, 72 k-points) to 80 s (84 atoms, 36 k-points) on 16 vCPUs, summing to 3.5 h.", "Our DFT code, r²SCAN DFPT permittivity and Born charges with their ground state (42 atoms, 36 k-points, further k-points of its own for the field's response): 31 s on 16 vCPUs (Intel Xeon).", "phonopy, phonon spectrum and thermal properties from given force constants (42 atoms): 16 s on 4 vCPUs (AMD EPYC).", "phonopy, phonon density of states from given force constants (42 atoms): 7 s on 4 vCPUs (AMD EPYC).", "phonopy, phonon dispersion from given force constants (42 atoms): 2 s on 4 vCPUs (AMD EPYC).", "Together these used 55 vCPU-hours."]}}